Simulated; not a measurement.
{"formula": "MnSeO3", "space_group": "P2_1/c", "property": "infrared spectrum", "method": {"name": "r²SCAN+U (U = 1.7 eV on Mn), from the harmonic vibrations at Γ and the Born charges, with those charges from Berry phases, and with the electronic permittivity in HSE06", "program": "dft", "known_error": "In our tests of r²SCAN on 200 measured infrared and Raman lines of 41 crystals, half of the frequencies were within 1.6% and nine in ten within 7%, soft ones worst, but no intensity was compared with a measurement; none of those tests was on a magnet."}, "notes": ["In our tests HSE06's electronic permittivity was 5% below the measured one in MnO, and 7 to 25% below PBEsol+U's in four oxides.", "By symmetry, the optical modes are 30Ag + 30Bg, seen in Raman spectra alone; and 29Au + 28Bu, seen in infrared spectra alone.", "Only a few kinds of bond are examined in naming a mode's motion, so it may also stretch others.", "The lines are at their harmonic, transverse frequencies. Stability away from Γ wasn't calculated. Intensities are areas, averaged over directions and for a mole of the formula as it's written. A relative one has the largest as 100, and is null where symmetry forbids the line. Brackets give the direction of the field that is absorbed. Only the main shares of the kinetic energy are given.", "The remaining notes are on the crystal's structure and ground state.", "A real form can lie above another if it is made at high pressure or temperature. DFT can also misrank two forms, as r²SCAN puts rutile above anatase, and hcp Co above bcc.", "In our tests on oxides, the gap in r²SCAN with a U missed measured ones by 0.5 eV on average, and was about as often too wide as too narrow.", "r²SCAN+U can choose the wrong magnetic order, or give one to a crystal that really has none."], "caution": "Some of these results are doubtful; see the notes after them.", "structure": {"cell": {"a": 5.269, "b": 8.353, "c": 13.798, "beta": 98.89}, "sites": [["Mn", "4e", 0.0298, 0.2343, 0.2508], ["Mn", "4e", 0.4193, 0.0767, 0.6021], ["Se", "4e", 0.1331, 0.7177, 0.5034], ["Se", "4e", 0.4854, 0.5376, 0.3144], ["O", "4e", 0.0136, 0.2403, 0.8986], ["O", "4e", 0.1157, 0.2474, 0.091], ["O", "4e", 0.2291, 0.0446, 0.7406], ["O", "4e", 0.3087, 0.6082, 0.0016], ["O", "4e", 0.3302, 0.0633, 0.2756], ["O", "4e", 0.3567, 0.7244, 0.322]], "relaxed_in": "r²SCAN+U (U = 1.7 eV on Mn)", "starting_structure": "a measured one from the Crystallography Open Database"}, "values": {"infrared_active_lines": 57, "strongest_line_cm-1": 658, "its_intensity_km_per_mol": 388, "total_intensity_km_per_mol": 2591, "highest_polar_longitudinal_frequency_cm-1": 890, "lines": [{"frequency_cm-1": 43, "symmetry": "Ag", "relative_intensity": null, "raman_active": true, "kinetic_energy": "Se 46%, O 27%, Mn 27%", "motion": "shifts SeO₃ groups"}, {"frequency_cm-1": 49, "symmetry": "Bg", "relative_intensity": null, "raman_active": true, "kinetic_energy": "Se 45%, Mn 32%, O 22%", "motion": "shifts SeO₃ groups"}, {"frequency_cm-1": 54, "symmetry": "Ag", "relative_intensity": null, "raman_active": true, "kinetic_energy": "Se 51%, O 32%, Mn 17%", "motion": "shifts SeO₃ groups"}, {"frequency_cm-1": 59, "symmetry": "Au (∥ b)", "relative_intensity": 0, "raman_active": false, "kinetic_energy": "Se 48%, O 30%, Mn 22%", "motion": "shifts SeO₃ groups"}, {"frequency_cm-1": 61, "symmetry": "Bg", "relative_intensity": null, "raman_active": true, "kinetic_energy": "O 47%, Se 44%", "motion": "shifts SeO₃ groups"}, {"frequency_cm-1": 62, "symmetry": "Bu (⊥ b)", "relative_intensity": 0, "raman_active": false, "kinetic_energy": "Se 48%, O 43%", "motion": "shifts SeO₃ groups"}, {"frequency_cm-1": 68, "symmetry": "Ag", "relative_intensity": null, "raman_active": true, "kinetic_energy": "O 37%, Mn 35%, Se 28%"}, {"frequency_cm-1": 68, "symmetry": "Au (∥ b)", "relative_intensity": 0, "raman_active": false, "kinetic_energy": "O 48%, Se 41%", "motion": "shifts SeO₃ groups"}, {"frequency_cm-1": 77, "symmetry": "Au (∥ b)", "relative_intensity": 0, "raman_active": false, "kinetic_energy": "Se 43%, O 35%, Mn 21%", "motion": "shifts SeO₃ groups"}, {"frequency_cm-1": 79, "symmetry": "Bu (⊥ b)", "relative_intensity": 1, "raman_active": false, "kinetic_energy": "Se 50%, O 37%", "motion": "shifts SeO₃ groups"}, {"frequency_cm-1": 81, "symmetry": "Ag", "relative_intensity": null, "raman_active": true, "kinetic_energy": "Se 40%, Mn 32%, O 28%", "motion": "shifts SeO₃ groups"}, {"frequency_cm-1": 82, "symmetry": "Au (∥ b)", "relative_intensity": 5, "raman_active": false, "kinetic_energy": "O 38%, Se 33%, Mn 29%"}, {"frequency_cm-1": 91, "symmetry": "Bg", "relative_intensity": null, "raman_active": true, "kinetic_energy": "O 37%, Se 34%, Mn 28%", "motion": "shifts SeO₃ groups"}, {"frequency_cm-1": 95, "symmetry": "Bg", "relative_intensity": null, "raman_active": true, "kinetic_energy": "O 43%, Mn 30%, Se 28%"}, {"frequency_cm-1": 97, "symmetry": "Bu (⊥ b)", "relative_intensity": 0, "raman_active": false, "kinetic_energy": "O 55%, Mn 34%", "motion": "turns SeO₃ groups"}, {"frequency_cm-1": 98, "symmetry": "Ag", "relative_intensity": null, "raman_active": true, "kinetic_energy": "O 49%, Se 31%, Mn 20%"}, {"frequency_cm-1": 101, "symmetry": "Bg", "relative_intensity": null, "raman_active": true, "kinetic_energy": "O 51%, Se 43%", "motion": "shifts SeO₃ groups"}, {"frequency_cm-1": 102, "symmetry": "Ag", "relative_intensity": null, "raman_active": true, "kinetic_energy": "O 38%, Mn 31%, Se 30%"}, {"frequency_cm-1": 103, "symmetry": "Bu (⊥ b)", "relative_intensity": 0, "raman_active": false, "kinetic_energy": "O 39%, Se 33%, Mn 28%"}, {"frequency_cm-1": 107, "symmetry": "Bg", "relative_intensity": null, "raman_active": true, "kinetic_energy": "O 43%, Se 37%, Mn 20%"}, {"frequency_cm-1": 110, "symmetry": "Ag", "relative_intensity": null, "raman_active": true, "kinetic_energy": "O 66%, Se 27%", "motion": "turns SeO₃ groups"}, {"frequency_cm-1": 111, "symmetry": "Au (∥ b)", "relative_intensity": 0, "raman_active": false, "kinetic_energy": "O 61%, Mn 32%"}, {"frequency_cm-1": 120, "symmetry": "Bu (⊥ b)", "relative_intensity": 13, "raman_active": false, "kinetic_energy": "O 63%, Mn 30%"}, {"frequency_cm-1": 124, "symmetry": "Bg", "relative_intensity": null, "raman_active": true, "kinetic_energy": "O 68%, Mn 22%", "motion": "turns SeO₃ groups"}, {"frequency_cm-1": 126, "symmetry": "Bg", "relative_intensity": null, "raman_active": true, "kinetic_energy": "Mn 51%, O 34%"}, {"frequency_cm-1": 126, "symmetry": "Au (∥ b)", "relative_intensity": 0, "raman_active": false, "kinetic_energy": "Mn 43%, Se 31%, O 26%"}, {"frequency_cm-1": 131, "symmetry": "Bu (⊥ b)", "relative_intensity": 3, "raman_active": false, "kinetic_energy": "Mn 57%, O 36%"}, {"frequency_cm-1": 137, "symmetry": "Au (∥ b)", "relative_intensity": 0, "raman_active": false, "kinetic_energy": "Mn 42%, O 40%, Se 18%"}, {"frequency_cm-1": 140, "symmetry": "Bu (⊥ b)", "relative_intensity": 2, "raman_active": false, "kinetic_energy": "Se 56%, O 33%", "motion": "shifts SeO₃ groups"}, {"frequency_cm-1": 144, "symmetry": "Bg", "relative_intensity": null, "raman_active": true, "kinetic_energy": "O 41%, Se 34%, Mn 25%"}, {"frequency_cm-1": 145, "symmetry": "Au (∥ b)", "relative_intensity": 0, "raman_active": false, "kinetic_energy": "Se 45%, O 36%, Mn 19%"}, {"frequency_cm-1": 150, "symmetry": "Ag", "relative_intensity": null, "raman_active": true, "kinetic_energy": "Mn 45%, O 29%, Se 26%"}, {"frequency_cm-1": 156, "symmetry": "Ag", "relative_intensity": null, "raman_active": true, "kinetic_energy": "Mn 45%, O 37%, Se 19%"}, {"frequency_cm-1": 157, "symmetry": "Bu (⊥ b)", "relative_intensity": 2, "raman_active": false, "kinetic_energy": "O 70%, Mn 22%", "motion": "turns SeO₃ groups"}, {"frequency_cm-1": 162, "symmetry": "Bg", "relative_intensity": null, "raman_active": true, "kinetic_energy": "O 60%, Mn 25%, Se 15%"}, {"frequency_cm-1": 164, "symmetry": "Ag", "relative_intensity": null, "raman_active": true, "kinetic_energy": "O 55%, Mn 24%, Se 21%"}, {"frequency_cm-1": 165, "symmetry": "Au (∥ b)", "relative_intensity": 1, "raman_active": false, "kinetic_energy": "O 63%, Mn 32%"}, {"frequency_cm-1": 168, "symmetry": "Bg", "relative_intensity": null, "raman_active": true, "kinetic_energy": "Mn 46%, Se 28%, O 26%"}, {"frequency_cm-1": 175, "symmetry": "Ag", "relative_intensity": null, "raman_active": true, "kinetic_energy": "O 78%, Mn 18%", "motion": "turns SeO₃ groups"}, {"frequency_cm-1": 176, "symmetry": "Bu (⊥ b)", "relative_intensity": 10, "raman_active": false, "kinetic_energy": "O 48%, Mn 35%, Se 17%"}, {"frequency_cm-1": 176, "symmetry": "Ag", "relative_intensity": null, "raman_active": true, "kinetic_energy": "O 37%, Mn 37%, Se 26%"}, {"frequency_cm-1": 179, "symmetry": "Au (∥ b)", "relative_intensity": 0, "raman_active": false, "kinetic_energy": "O 67%, Mn 23%", "motion": "turns SeO₃ groups"}, {"frequency_cm-1": 190, "symmetry": "Bg", "relative_intensity": null, "raman_active": true, "kinetic_energy": "O 50%, Mn 28%, Se 21%"}, {"frequency_cm-1": 190, "symmetry": "Au (∥ b)", "relative_intensity": 5, "raman_active": false, "kinetic_energy": "Mn 52%, O 43%"}, {"frequency_cm-1": 197, "symmetry": "Bu (⊥ b)", "relative_intensity": 8, "raman_active": false, "kinetic_energy": "Mn 56%, O 33%"}, {"frequency_cm-1": 205, "symmetry": "Bg", "relative_intensity": null, "raman_active": true, "kinetic_energy": "Mn 52%, O 27%, Se 21%"}, {"frequency_cm-1": 205, "symmetry": "Bu (⊥ b)", "relative_intensity": 6, "raman_active": false, "kinetic_energy": "Mn 46%, O 31%, Se 23%"}, {"frequency_cm-1": 205, "symmetry": "Au (∥ b)", "relative_intensity": 0, "raman_active": false, "kinetic_energy": "Mn 48%, Se 29%, O 23%"}, {"frequency_cm-1": 210, "symmetry": "Bg", "relative_intensity": null, "raman_active": true, "kinetic_energy": "Mn 42%, O 39%, Se 19%"}, {"frequency_cm-1": 212, "symmetry": "Ag", "relative_intensity": null, "raman_active": true, "kinetic_energy": "Mn 48%, O 37%"}, {"frequency_cm-1": 213, "symmetry": "Au (∥ b)", "relative_intensity": 13, "raman_active": false, "kinetic_energy": "Mn 55%, O 23%, Se 22%"}, {"frequency_cm-1": 215, "symmetry": "Ag", "relative_intensity": null, "raman_active": true, "kinetic_energy": "Mn 59%, O 24%, Se 17%", "motion": "stretches Mn–O"}, {"frequency_cm-1": 230, "symmetry": "Bu (⊥ b)", "relative_intensity": 2, "raman_active": false, "kinetic_energy": "O 47%, Mn 39%", "motion": "stretches Mn–O"}, {"frequency_cm-1": 233, "symmetry": "Ag", "relative_intensity": null, "raman_active": true, "kinetic_energy": "O 53%, Mn 30%, Se 17%", "motion": "stretches Mn–O"}, {"frequency_cm-1": 235, "symmetry": "Bu (⊥ b)", "relative_intensity": 21, "raman_active": false, "kinetic_energy": "Mn 48%, Se 27%, O 25%", "motion": "stretches Mn–O"}, {"frequency_cm-1": 235, "symmetry": "Au (∥ b)", "relative_intensity": 0, "raman_active": false, "kinetic_energy": "O 45%, Mn 35%, Se 20%", "motion": "stretches Mn–O"}, {"frequency_cm-1": 249, "symmetry": "Bg", "relative_intensity": null, "raman_active": true, "kinetic_energy": "Mn 53%, O 33%"}, {"frequency_cm-1": 253, "symmetry": "Au (∥ b)", "relative_intensity": 1, "raman_active": false, "kinetic_energy": "O 65%, Mn 18%, Se 16%", "motion": "turns SeO₃ groups"}, {"frequency_cm-1": 253, "symmetry": "Ag", "relative_intensity": null, "raman_active": true, "kinetic_energy": "Mn 54%, O 32%"}, {"frequency_cm-1": 258, "symmetry": "Ag", "relative_intensity": null, "raman_active": true, "kinetic_energy": "O 50%, Mn 36%", "motion": "stretches Mn–O"}, {"frequency_cm-1": 258, "symmetry": "Bu (⊥ b)", "relative_intensity": 3, "raman_active": false, "kinetic_energy": "Mn 47%, O 39%"}, {"frequency_cm-1": 258, "symmetry": "Bg", "relative_intensity": null, "raman_active": true, "kinetic_energy": "Mn 48%, O 41%", "motion": "stretches Mn–O"}, {"frequency_cm-1": 268, "symmetry": "Au (∥ b)", "relative_intensity": 3, "raman_active": false, "kinetic_energy": "Mn 49%, O 40%", "motion": "stretches Mn–O"}, {"frequency_cm-1": 273, "symmetry": "Bu (⊥ b)", "relative_intensity": 11, "raman_active": false, "kinetic_energy": "O 66%, Mn 17%, Se 17%", "motion": "turns SeO₃ groups"}, {"frequency_cm-1": 276, "symmetry": "Bg", "relative_intensity": null, "raman_active": true, "kinetic_energy": "O 61%, Mn 21%, Se 18%", "motion": "stretches Mn–O"}, {"frequency_cm-1": 286, "symmetry": "Ag", "relative_intensity": null, "raman_active": true, "kinetic_energy": "O 71%, Mn 19%", "motion": "stretches Mn–O"}, {"frequency_cm-1": 288, "symmetry": "Au (∥ b)", "relative_intensity": 12, "raman_active": false, "kinetic_energy": "O 70%, Mn 20%", "motion": "stretches Mn–O"}, {"frequency_cm-1": 308, "symmetry": "Bu (⊥ b)", "relative_intensity": 10, "raman_active": false, "kinetic_energy": "O 58%, Mn 32%", "motion": "stretches Mn–O"}, {"frequency_cm-1": 313, "symmetry": "Bg", "relative_intensity": null, "raman_active": true, "kinetic_energy": "O 50%, Mn 39%", "motion": "stretches Mn–O"}, {"frequency_cm-1": 352, "symmetry": "Bu (⊥ b)", "relative_intensity": 1, "raman_active": false, "kinetic_energy": "O 80%, Se 17%", "motion": "bends SeO₃ groups"}, {"frequency_cm-1": 355, "symmetry": "Au (∥ b)", "relative_intensity": 3, "raman_active": false, "kinetic_energy": "O 80%, Se 18%", "motion": "bends SeO₃ groups"}, {"frequency_cm-1": 365, "symmetry": "Ag", "relative_intensity": null, "raman_active": true, "kinetic_energy": "O 78%, Se 18%", "motion": "bends SeO₃ groups"}, {"frequency_cm-1": 367, "symmetry": "Bg", "relative_intensity": null, "raman_active": true, "kinetic_energy": "O 77%, Se 17%", "motion": "bends SeO₃ groups"}, {"frequency_cm-1": 383, "symmetry": "Ag", "relative_intensity": null, "raman_active": true, "kinetic_energy": "O 80%, Se 16%", "motion": "bends SeO₃ groups"}, {"frequency_cm-1": 383, "symmetry": "Au (∥ b)", "relative_intensity": 11, "raman_active": false, "kinetic_energy": "O 80%, Se 17%", "motion": "bends SeO₃ groups"}, {"frequency_cm-1": 396, "symmetry": "Bg", "relative_intensity": null, "raman_active": true, "kinetic_energy": "O 89%", "motion": "bends SeO₃ groups"}, {"frequency_cm-1": 399, "symmetry": "Ag", "relative_intensity": null, "raman_active": true, "kinetic_energy": "O 92%", "motion": "bends SeO₃ groups"}, {"frequency_cm-1": 401, "symmetry": "Bu (⊥ b)", "relative_intensity": 16, "raman_active": false, "kinetic_energy": "O 84%", "motion": "bends SeO₃ groups"}, {"frequency_cm-1": 407, "symmetry": "Bg", "relative_intensity": null, "raman_active": true, "kinetic_energy": "O 90%", "motion": "bends SeO₃ groups"}, {"frequency_cm-1": 411, "symmetry": "Bu (⊥ b)", "relative_intensity": 7, "raman_active": false, "kinetic_energy": "O 89%", "motion": "bends SeO₃ groups"}, {"frequency_cm-1": 412, "symmetry": "Au (∥ b)", "relative_intensity": 6, "raman_active": false, "kinetic_energy": "O 86%", "motion": "bends SeO₃ groups"}, {"frequency_cm-1": 435, "symmetry": "Bu (⊥ b)", "relative_intensity": 22, "raman_active": false, "kinetic_energy": "O 85%", "motion": "bends SeO₃ groups"}, {"frequency_cm-1": 440, "symmetry": "Ag", "relative_intensity": null, "raman_active": true, "kinetic_energy": "O 81%, Se 17%", "motion": "bends SeO₃ groups"}, {"frequency_cm-1": 446, "symmetry": "Au (∥ b)", "relative_intensity": 5, "raman_active": false, "kinetic_energy": "O 84%", "motion": "bends SeO₃ groups"}, {"frequency_cm-1": 449, "symmetry": "Bg", "relative_intensity": null, "raman_active": true, "kinetic_energy": "O 82%, Se 16%", "motion": "bends SeO₃ groups"}, {"frequency_cm-1": 462, "symmetry": "Bg", "relative_intensity": null, "raman_active": true, "kinetic_energy": "O 93%", "motion": "bends SeO₃ groups"}, {"frequency_cm-1": 463, "symmetry": "Bu (⊥ b)", "relative_intensity": 0, "raman_active": false, "kinetic_energy": "O 92%", "motion": "bends SeO₃ groups"}, {"frequency_cm-1": 473, "symmetry": "Ag", "relative_intensity": null, "raman_active": true, "kinetic_energy": "O 91%", "motion": "bends SeO₃ groups"}, {"frequency_cm-1": 473, "symmetry": "Au (∥ b)", "relative_intensity": 2, "raman_active": false, "kinetic_energy": "O 93%", "motion": "bends SeO₃ groups"}, {"frequency_cm-1": 496, "symmetry": "Ag", "relative_intensity": null, "raman_active": true, "kinetic_energy": "O 84%", "motion": "bends SeO₃ groups"}, {"frequency_cm-1": 497, "symmetry": "Au (∥ b)", "relative_intensity": 1, "raman_active": false, "kinetic_energy": "O 83%", "motion": "bends SeO₃ groups"}, {"frequency_cm-1": 503, "symmetry": "Bu (⊥ b)", "relative_intensity": 53, "raman_active": false, "kinetic_energy": "O 82%", "motion": "bends SeO₃ groups"}, {"frequency_cm-1": 523, "symmetry": "Bg", "relative_intensity": null, "raman_active": true, "kinetic_energy": "O 82%", "motion": "bends SeO₃ groups"}, {"frequency_cm-1": 658, "symmetry": "Bu (⊥ b)", "relative_intensity": 100, "raman_active": false, "kinetic_energy": "O 82%, Se 18%", "motion": "stretches Se–O antisymmetrically"}, {"frequency_cm-1": 667, "symmetry": "Au (∥ b)", "relative_intensity": 37, "raman_active": false, "kinetic_energy": "O 82%, Se 18%", "motion": "stretches Se–O antisymmetrically"}, {"frequency_cm-1": 680, "symmetry": "Bg", "relative_intensity": null, "raman_active": true, "kinetic_energy": "O 83%, Se 17%", "motion": "stretches Se–O antisymmetrically"}, {"frequency_cm-1": 687, "symmetry": "Ag", "relative_intensity": null, "raman_active": true, "kinetic_energy": "O 82%, Se 18%", "motion": "stretches Se–O antisymmetrically"}, {"frequency_cm-1": 710, "symmetry": "Au (∥ b)", "relative_intensity": 72, "raman_active": false, "kinetic_energy": "O 84%, Se 16%", "motion": "stretches Se–O antisymmetrically"}, {"frequency_cm-1": 710, "symmetry": "Ag", "relative_intensity": null, "raman_active": true, "kinetic_energy": "O 84%, Se 16%", "motion": "stretches Se–O antisymmetrically"}, {"frequency_cm-1": 714, "symmetry": "Au (∥ b)", "relative_intensity": 4, "raman_active": false, "kinetic_energy": "O 83%, Se 16%", "motion": "stretches Se–O antisymmetrically"}, {"frequency_cm-1": 722, "symmetry": "Ag", "relative_intensity": null, "raman_active": true, "kinetic_energy": "O 85%", "motion": "stretches Se–O antisymmetrically"}, {"frequency_cm-1": 725, "symmetry": "Bg", "relative_intensity": null, "raman_active": true, "kinetic_energy": "O 85%, Se 15%", "motion": "stretches Se–O antisymmetrically"}, {"frequency_cm-1": 725, "symmetry": "Bu (⊥ b)", "relative_intensity": 82, "raman_active": false, "kinetic_energy": "O 85%", "motion": "stretches Se–O"}, {"frequency_cm-1": 728, "symmetry": "Bu (⊥ b)", "relative_intensity": 62, "raman_active": false, "kinetic_energy": "O 83%, Se 17%", "motion": "stretches Se–O antisymmetrically"}, {"frequency_cm-1": 744, "symmetry": "Bg", "relative_intensity": null, "raman_active": true, "kinetic_energy": "O 83%, Se 17%", "motion": "stretches Se–O antisymmetrically"}, {"frequency_cm-1": 755, "symmetry": "Bu (⊥ b)", "relative_intensity": 0, "raman_active": false, "kinetic_energy": "O 83%, Se 16%", "motion": "stretches Se–O antisymmetrically"}, {"frequency_cm-1": 755, "symmetry": "Ag", "relative_intensity": null, "raman_active": true, "kinetic_energy": "O 86%", "motion": "stretches Se–O"}, {"frequency_cm-1": 769, "symmetry": "Au (∥ b)", "relative_intensity": 0, "raman_active": false, "kinetic_energy": "O 86%", "motion": "stretches Se–O"}, {"frequency_cm-1": 780, "symmetry": "Bg", "relative_intensity": null, "raman_active": true, "kinetic_energy": "O 86%", "motion": "stretches Se–O"}, {"frequency_cm-1": 811, "symmetry": "Ag", "relative_intensity": null, "raman_active": true, "kinetic_energy": "O 91%", "motion": "stretches Se–O symmetrically"}, {"frequency_cm-1": 812, "symmetry": "Au (∥ b)", "relative_intensity": 0, "raman_active": false, "kinetic_energy": "O 91%", "motion": "stretches Se–O symmetrically"}, {"frequency_cm-1": 815, "symmetry": "Bu (⊥ b)", "relative_intensity": 2, "raman_active": false, "kinetic_energy": "O 90%", "motion": "stretches Se–O symmetrically"}, {"frequency_cm-1": 817, "symmetry": "Bg", "relative_intensity": null, "raman_active": true, "kinetic_energy": "O 90%", "motion": "stretches Se–O symmetrically"}, {"frequency_cm-1": 856, "symmetry": "Bu (⊥ b)", "relative_intensity": 43, "raman_active": false, "kinetic_energy": "O 89%", "motion": "stretches Se–O"}, {"frequency_cm-1": 859, "symmetry": "Ag", "relative_intensity": null, "raman_active": true, "kinetic_energy": "O 89%", "motion": "stretches Se–O"}, {"frequency_cm-1": 868, "symmetry": "Bg", "relative_intensity": null, "raman_active": true, "kinetic_energy": "O 88%", "motion": "stretches Se–O"}, {"frequency_cm-1": 880, "symmetry": "Au (∥ b)", "relative_intensity": 0, "raman_active": false, "kinetic_energy": "O 87%", "motion": "stretches Se–O"}]}, "ground_state": {"method": "r²SCAN+U", "program": "dft", "energy_above_hull_meV_per_atom": 6, "magnetic_order": "antiferromagnetic"}, "notes_on_the_results": {"notes": ["The second strongest line, at 725 cm⁻¹, is 82% as strong as the strongest, so a small error could make them change places.", "The Born charges, as means over directions and each element's atoms, are 2.48 for Mn, 2.57 for Se and −1.68 for O. A line's dipole needn't follow from the mean Born charges, since their principal values run from 1.40 to 3.42 for Se and from −3.20 to −0.74 for O.", "The remaining notes are on the crystal's structure and ground state.", "The crystal lies 6 meV per atom above another structure of this formula, a measured one (COD 7008301) in space group P2_1/c too but with its atoms arranged differently."]}, "run_times": {"this_property": ["r²SCAN+U finite-difference Γ-point phonons with their ground state (40 atoms, 20 k-points, spin-polarised): 1.8 h on 16 vCPUs (AMD EPYC).", "r²SCAN+U single point with Berry-phase polarisation, 61 runs (40 atoms, 30 k-points, spin-polarised): 5.1 to 12 min each on 16 vCPUs (AMD EPYC), summing to 6.8 h.", "HSE06 single point (40 atoms, 6 k-points, spin-polarised): 93 s on 16 vCPUs (AMD EPYC).", "HSE06 DFPT permittivity and Born charges with their ground state (40 atoms, 6 k-points, spin-polarised): 27 min on 32 vCPUs (AMD EPYC).", "Together these used 154 vCPU-hours."]}}